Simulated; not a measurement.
{"formula": "Ba2ThS6", "space_group": "P4_2/nmc", "property": "effective masses", "method": {"name": "r²SCAN+rVV10 without spin–orbit coupling or phonons, as the bare bands' conductivity masses, averaged over each edge's carriers at 300 K", "program": "The DFT code and BoltzTraP2 26.3.1", "known_error": "We have no test on the bands of thorium, whose masses depend strongly on the functional."}, "notes": ["A carrier's mass is the harmonic mean over directions.", "The distance to the next band is the least at one k-point, among the states within 0.1 eV of the edge.", "Values are capped at 50 mₑ. A heavier mass is only rough, and the interpolation's noise can make it far too light.", "In reality an actinide's 5f bands are much changed by spin–orbit coupling and by correlation, which are left out, so the figures for any edge that is made of them are only a rough guide.", "Coordinates of k are in the reciprocal axes of the conventional cell.", "The remaining notes are on the crystal's structure and ground state.", "The gap in r²SCAN+rVV10 is typically 20 to 30% too narrow, by our tests."], "structure": {"origin_choice": 2, "cell": {"a": 5.499, "c": 16.002}, "sites": [["Ba", "4c", 0.75, 0.25, 0.1132], ["Th", "2a", 0.75, 0.25, 0.75], ["S", "4d", 0.25, 0.25, 0.2233], ["S", "8g", 0.25, 0.5599, 0.4185]], "relaxed_in": "r²SCAN+rVV10", "starting_structure": "a measured one from the Crystallography Open Database"}, "values": {"electron_mass_mₑ": 0.51, "electron_masses_by_direction_mₑ": {"in the ab plane": 0.34, "along c": "over 50"}, "electron_density_of_states_mass_mₑ": 2.8, "effective_density_of_conduction_states_at_300_K_per_cm3": 1.2e+20, "conduction_bottom_at": "X", "distance_to_the_next_conduction_band_eV": 0.0, "hole_mass_mₑ": 0.98, "hole_masses_by_direction_mₑ": {"in the ab plane": 0.65, "along c": "over 50"}, "hole_density_of_states_mass_mₑ": 3.5, "effective_density_of_valence_states_at_300_K_per_cm3": 1.7e+20, "valence_top_at": "near k = (0.41, 0, 0.44)", "distance_to_the_next_valence_band_eV": 0.0}, "ground_state": {"method": "r²SCAN+rVV10", "program": "dft", "energy_above_hull_meV_per_atom": 0, "magnetic_order": "none"}, "notes_on_the_results": {"notes": ["Electrons, whose edge lies at X: 0.34 mₑ in the ab plane and 1100 along c, with a harmonic mean of 0.51. Their density-of-states mass, with all bands and valleys, is 2.80 mₑ. Two bands meet at the edge.", "Holes, whose edge lies at a point near k = (0.41, 0, 0.44): 0.65 mₑ in the ab plane and 1700 along c, with a harmonic mean of 0.98. Their density-of-states mass, with all bands and valleys, is 3.55 mₑ. At the edge's own wavevector, the next band lies 0.25 eV lower. Among the states within 0.1 eV of the edge, that vertical distance falls to zero."]}, "run_times": {"this_property": ["r²SCAN+rVV10 single point with band energies, 6 runs (18 atoms, 18 k-points): from 10 s (bands at 24 k-points) to 46 s (bands at 320 k-points) on 16 vCPUs (AMD EPYC), summing to 2.9 min.", "r²SCAN+rVV10 single point with band energies (18 atoms, 18 k-points, bands at 1 k-point): 15 s on 4 vCPUs (AMD EPYC).", "BoltzTraP2, band interpolation and Boltzmann transport (18 atoms, 8 bands, 598 irreducible k-points): 8 s on 4 vCPUs (AMD EPYC).", "Together these used 47 vCPU-minutes."]}}